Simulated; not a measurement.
{"formula": "Y2ZnPtO6", "space_group": "P2_1/c", "property": "spin–orbit splittings at the band edges", "method": {"name": "r²SCAN with spin–orbit coupling", "program": "dft", "known_error": "In our tests on 11 semiconductors with no atom heavier than tellurium, r²SCAN's split-off energies were typically 5% under the measured ones (in Carrier and Wei, arXiv:cond-mat/0403409), while its gaps are usually too narrow, and its spin splittings have had only one test against measurement (Sakano et al., arXiv:1205.3005)."}, "notes": ["The bands, and so the gap, were made self-consistent with spin–orbit coupling, with no atom moved.", "The crystal has an inversion, which with time reversal keeps every level twofold, so no band's spins are split.", "Coordinates of k are in the reciprocal axes of the conventional cell.", "The remaining notes are on the crystal's structure and ground state.", "The gap of an oxide of Zn, Cd, In or tetravalent Sn in r²SCAN is often half the real one."], "structure": {"cell": {"a": 5.311, "b": 5.719, "c": 9.277, "beta": 124.66}, "sites": [["Y", "4e", 0.273, 0.0772, 0.7495], ["Zn", "2a", 0, 0, 0], ["Pt", "2d", 0.5, 0, 0.5], ["O", "4e", 0.1281, 0.0485, 0.2529], ["O", "4e", 0.2481, 0.6895, 0.0599], ["O", "4e", 0.3823, 0.1968, 0.0618]], "relaxed_in": "r²SCAN", "starting_structure": "a guess, made by putting other elements into another crystal's structure, and relaxing or resizing it with learned potentials"}, "values": {"r²SCAN_gap_without_the_coupling_eV": 2.25, "r²SCAN_gap_with_the_coupling_eV": 2.2, "valence_top_at": "zone-boundary point k = (0.5, 0.5, −0.5)", "conduction_bottom_at": "zone-boundary point k = (0.5, 0.5, −0.5)", "valence_spin_splitting_meV": 0, "valence_spin_splitting_coefficient_α_eV_Å": 0, "conduction_spin_splitting_meV": 0, "conduction_spin_splitting_coefficient_α_eV_Å": 0}, "ground_state": {"method": "r²SCAN", "program": "dft", "energy_above_hull_meV_per_atom": 43, "magnetic_order": "none"}, "notes_on_the_results": {"notes": ["Without the coupling, neither edge is a threefold level that lies clear of the other bands, so no split-off energy is given."]}, "run_times": {"this_property": ["r²SCAN+SOC single point with band energies (20 atoms, 36 k-points, with a search for the band edges over many further k-points): 9 s on 16 vCPUs (AMD EPYC)."]}}